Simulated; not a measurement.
{"series": "Grain boundaries in Rh (fcc): twist on (001)", "what_changes": "the twist angle", "about": "These values are gathered from the members' own records, and the series may have further members that aren't given here. A pair of members is compared in the methods that have both. The methods disagree on it if two put it in opposite orders, each by more than any stated margin, and it's otherwise too close to tell if one is within that margin. Signs are counted likewise. A percentage is null where the mean size is within the margin. Agreement between methods doesn't show that they're right.", "quantities": [{"quantity": "the boundary's energy, in J/m²", "methods_and_checks": ["DFT at 0 K in the DFT code, on the lowest form that a search with potentials found, but for any that was set aside. r²SCAN relaxed it, and PBEsol and RPBE are single points, scaled to their own bulk volumes. The parted faces keep the boundary's repeat, with no larger reconstruction, and may keep part of the boundary. This sort missed its lab check, of clean boundaries in metals. The median of three of our higher-energy boundaries stood for a polycrystal. The energies were measured hot, and ours are at 0 K. Works of separation are unchecked."], "members": [{"member": "22.6°, Σ13 (001) twist boundary", "r²SCAN": 1.195, "PBEsol": 1.332, "RPBE": 1.086}, {"member": "36.9°, Σ5 (001) twist boundary", "r²SCAN": 1.203, "PBEsol": 1.341, "RPBE": 1.093}], "agreement": {"margin": 0.02, "all methods": {"on_each_member's_sign": {"agree": 2, "disagree": 0}, "on_each_pair's_order": {"agree": 0, "disagree": 0, "too_close_to_tell": 1}}, "PBEsol against r²SCAN": {"on_each_member's_sign": {"agree": 2, "disagree": 0}, "on_each_pair's_order": {"agree": 0, "disagree": 0, "too_close_to_tell": 1}, "mean_difference": 0.137, "mean_absolute_difference_as_percent_of_the_mean_size": 11.5, "mean_absolute_difference_in_changes_between_members_as_percent_of_their_mean_size": null}, "RPBE against r²SCAN": {"on_each_member's_sign": {"agree": 2, "disagree": 0}, "on_each_pair's_order": {"agree": 0, "disagree": 0, "too_close_to_tell": 1}, "mean_difference": -0.11, "mean_absolute_difference_as_percent_of_the_mean_size": 9.1, "mean_absolute_difference_in_changes_between_members_as_percent_of_their_mean_size": null}}}, {"quantity": "the work of separation, in J/m²", "methods_and_checks": ["DFT at 0 K in the DFT code, on the lowest form that a search with potentials found, but for any that was set aside. r²SCAN relaxed it, and PBEsol and RPBE are single points, scaled to their own bulk volumes. The parted faces keep the boundary's repeat, with no larger reconstruction, and may keep part of the boundary. This sort missed its lab check, of clean boundaries in metals. The median of three of our higher-energy boundaries stood for a polycrystal. The energies were measured hot, and ours are at 0 K. Works of separation are unchecked."], "members": [{"member": "22.6°, Σ13 (001) twist boundary", "r²SCAN": 4.11, "PBEsol": 4.35, "RPBE": 3.21}, {"member": "36.9°, Σ5 (001) twist boundary", "r²SCAN": 4.09, "PBEsol": 4.33, "RPBE": 3.19}], "agreement": {"margin": 0.04, "all methods": {"on_each_member's_sign": {"agree": 2, "disagree": 0}, "on_each_pair's_order": {"agree": 0, "disagree": 0, "too_close_to_tell": 1}}, "PBEsol against r²SCAN": {"on_each_member's_sign": {"agree": 2, "disagree": 0}, "on_each_pair's_order": {"agree": 0, "disagree": 0, "too_close_to_tell": 1}, "mean_difference": 0.24, "mean_absolute_difference_as_percent_of_the_mean_size": 5.9, "mean_absolute_difference_in_changes_between_members_as_percent_of_their_mean_size": null}, "RPBE against r²SCAN": {"on_each_member's_sign": {"agree": 2, "disagree": 0}, "on_each_pair's_order": {"agree": 0, "disagree": 0, "too_close_to_tell": 1}, "mean_difference": -0.9, "mean_absolute_difference_as_percent_of_the_mean_size": 22.0, "mean_absolute_difference_in_changes_between_members_as_percent_of_their_mean_size": null}}}, {"quantity": "the excess volume, in Å³/Å²", "methods_and_checks": ["DFT at 0 K in the DFT code, on the lowest form that a search with potentials found, but for any that was set aside. r²SCAN relaxed it, and PBEsol and RPBE are single points, scaled to their own bulk volumes. The parted faces keep the boundary's repeat, with no larger reconstruction, and may keep part of the boundary. This sort missed its lab check, of clean boundaries in metals. The median of three of our higher-energy boundaries stood for a polycrystal. The energies were measured hot, and ours are at 0 K. Works of separation are unchecked."], "members": [{"member": "22.6°, Σ13 (001) twist boundary", "r²SCAN": 0.24}, {"member": "36.9°, Σ5 (001) twist boundary", "r²SCAN": 0.25}]}]}